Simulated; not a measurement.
{"material": "amorphous In₆₈Sn₃₂ oxide", "family": "amorphous oxide semiconductors", "design": {"base": "In", "second": "Sn", "second_percent": 32, "third": null, "third_percent": 0, "fourth": null, "fourth_percent": 0}, "nominal_atomic_percent": {"In": 25.56, "O": 62.41, "Sn": 12.03}, "method": "One cell of this glass, which learned potentials quenched from the melt and DFT then relaxed. One cell's values scatter about the glass's. Springs kept the hot anions from pairing. So fast a quench leaves more disorder than a real glass has, and the composition may really crystallise or unmix. VASP then calculated the cells in r²SCAN+rVV10 at one k-point, without spin. A cell counts as relaxed if no force is over 0.15 eV/Å. A learned potential proposes how the ions follow a strain or a field, and directions in which it slides are pinned. That can leave one cell's modulus a fifth too high. The moduli are Voigt's averages, an upper bound. Neighbours are counted within 1.32 times the cation's usual distance to its three nearest anions, and their means are over the cations. The mean bond length averages each kind of bond's median. The formation energy is from the elements' crystals and molecules, whose runs had their own cutoff and k-meshes, with no correction. The electrons' responses are plain r²SCAN's. The spectrum is of independent electrons on a finer mesh, with the empty bands raised by HSE06's shift. Tauc's line is fitted where α is 30,000 to 200,000 per cm, and no gap is given where it ends well below the cells' lowest transitions. The index is at 633 nm, from ε∞ in a finite field, with that spectrum's dispersion.", "check_against_measurements": {"summary": "Against measurements on dense films and bulk glasses of oxides and oxynitrides, this method's mean error, and its root-mean-square error in a change, were: density 1% low and 5% (45 cases); Young's modulus 18% low and 21% (29 cases); index 1% high and 3% (34 cases); dielectric constant κ 3% low and 37% (76 cases); Tauc gap 13% low and 23% (31 cases, and 1 with no value). Over amorphous materials of all sorts, they were 1% high and 2% for 50 bond lengths, and 1% high and 13% for 53 coordination numbers. No formation energy or thermal conductivity was compared.", "properties": {"density": {"bar": "met", "least_change_taken_as_resolved": "12%"}, "Young's modulus": {"bar": "missed, with an error in a change of 21% (23% among films), against a bar of 11% and 64% for predicting no change", "least_change_taken_as_resolved": "26%"}, "refractive index": {"bar": "missed, with an error in a change of 4.1% among films, against a bar of 3.5% and 19% for predicting no change", "least_change_taken_as_resolved": "7%"}, "dielectric constant κ": {"bar": "missed, with an error in a change of 37% (45% among films), against a bar of 15% and 90% for predicting no change", "least_change_taken_as_resolved": "57%"}, "mean bond length": {"bar": "missed, with an error in a change of 2.7% among films, against a bar of 2% and 22% for predicting no change", "least_change_taken_as_resolved": "4%"}, "mean coordination number": {"bar": "missed, with an error in a change of 13% (15% among films), against a bar of 10% and 69% for predicting no change", "least_change_taken_as_resolved": "17%"}}}, "atoms_in_the_cell": {"In": 26, "O": 63, "Sn": 12}, "density_g_per_cm3": 6.638, "youngs_modulus_gpa": 123.7, "mean_coordination": 5.658, "mean_bond_length_angstrom": 2.127, "formation_energy_ev_per_atom": -1.764, "static_dielectric_constant": 14.307, "bulk_modulus_gpa": 120.337, "shear_modulus_gpa": 46.55, "hse06_gap_between_levels_at_gamma_ev": 2.203, "failures": [], "structure_from_the_learned_potential": {"cubic_cell_side_angstrom": 11.08, "positions_angstrom": {"In": [[3.961, 1.778, 4.631], [3.429, 7.711, 0.6], [1.203, 1.176, 3.205], [9.455, 0.601, 0.016], [9.44, 6.191, 2.712], [2.575, 8.074, 7.522], [2.786, 0.701, 7.464], [9.397, 3.389, 4.908], [7.025, 8.262, 3.524], [8.59, 6.113, 9.873], [1.18, 6.281, 5.068], [11.068, 7.234, 0.22], [4.802, 4.102, 6.969], [1.14, 2.698, 6.098], [1.314, 2.436, 10.204], [8.821, 3.548, 0.861], [4.859, 0.09, 9.959], [2.055, 4.787, 2.324], [8.098, 9.597, 8.485], [6.581, 4.216, 3.845], [6.007, 5.842, 1.292], [9.464, 8.508, 5.611], [5.266, 6.92, 8.989], [9.105, 2.484, 8.685], [6.152, 3.371, 9.831], [4.153, 2.491, 1.501]], "O": [[4.577, 10.966, 7.925], [1.633, 6.074, 0.636], [7.024, 6.036, 8.385], [2.601, 0.762, 9.733], [1.474, 8.763, 0.929], [8.392, 8.218, 10.09], [4.944, 1.973, 10.753], [6.09, 9.539, 2.103], [8.856, 2.171, 6.674], [7.186, 10.903, 7.129], [5.851, 6.257, 3.434], [3.103, 7.136, 9.557], [8.373, 6.994, 4.497], [7.296, 8.358, 6.708], [2.241, 10.292, 3.047], [7.736, 4.489, 5.6], [4.022, 5.658, 0.796], [1.732, 9.927, 7.8], [2.182, 0.915, 5.331], [7.874, 2.309, 10.422], [0.703, 1.494, 7.876], [8.298, 9.787, 4.277], [5.358, 5.972, 6.115], [3.804, 9.991, 0.448], [7.902, 1.703, 4.285], [9.233, 0.326, 9.007], [9.385, 4.523, 8.699], [5.72, 3.763, 2.037], [10.31, 7.983, 2.001], [1.438, 6.408, 7.146], [2.567, 3.545, 0.415], [10.394, 2.443, 10.46], [3.164, 2.819, 6.773], [4.66, 8.363, 7.636], [8.55, 4.28, 2.952], [6.222, 2.757, 7.803], [0.209, 8.164, 4.646], [7.169, 4.865, 10.933], [11.076, 2.37, 4.377], [2.96, 5.435, 4.138], [10.643, 6.909, 9.371], [8.5, 10.307, 1.275], [4.494, 0.814, 2.781], [5.376, 0.418, 5.442], [0.291, 5.454, 3.337], [4.535, 4.787, 9.075], [9.696, 5.504, 0.637], [10.723, 10.786, 3.198], [5.52, 3.033, 5.196], [5.246, 8.872, 4.639], [2.703, 2.82, 3.096], [7.623, 7.289, 1.69], [9.317, 1.71, 1.818], [3.699, 7.974, 2.673], [0.106, 10.395, 10.309], [5.586, 7.632, 10.961], [9.902, 9.494, 7.337], [1.372, 4.313, 9.084], [9.535, 6.658, 6.838], [2.785, 7.837, 5.438], [1.365, 1.15, 1.092], [6.656, 10.195, 10.038], [11.071, 4.409, 6.175]], "Sn": [[11.05, 10.722, 8.314], [0.633, 9.061, 2.929], [7.165, 8.93, 0.46], [2.805, 5.165, 10.228], [10.943, 5.51, 7.945], [5.633, 9.761, 6.511], [6.95, 1.605, 6.172], [8.752, 0.259, 3.098], [1.88, 10.603, 0.143], [4.24, 9.927, 2.753], [4.265, 6.936, 4.51], [7.56, 6.291, 6.447]]}}, "structure_relaxed_by_dft": {"cubic_cell_side_angstrom": 11.066, "positions_angstrom": {"In": [[3.957, 1.773, 4.606], [3.432, 7.715, 0.599], [1.19, 1.177, 3.202], [9.463, 0.602, 0.029], [9.421, 6.188, 2.701], [2.574, 8.069, 7.507], [2.801, 0.706, 7.456], [9.389, 3.399, 4.892], [7.011, 8.252, 3.522], [8.59, 6.103, 9.861], [1.161, 6.25, 5.068], [11.051, 7.259, 0.213], [4.785, 4.099, 6.963], [1.136, 2.697, 6.103], [1.313, 2.436, 10.155], [8.829, 3.55, 0.856], [4.857, 0.087, 9.957], [2.025, 4.778, 2.311], [8.092, 9.585, 8.48], [6.566, 4.21, 3.835], [6.0, 5.836, 1.284], [9.447, 8.499, 5.602], [5.262, 6.908, 8.972], [9.104, 2.478, 8.668], [6.153, 3.368, 9.819], [4.135, 2.495, 1.489]], "O": [[4.575, 10.928, 7.927], [1.616, 6.07, 0.637], [7.022, 6.017, 8.375], [2.609, 0.761, 9.723], [1.477, 8.757, 0.935], [8.406, 8.209, 10.085], [4.943, 1.973, 10.737], [6.08, 9.527, 2.094], [8.856, 2.167, 6.656], [7.193, 10.892, 7.11], [5.84, 6.25, 3.427], [3.091, 7.146, 9.545], [8.357, 6.981, 4.493], [7.286, 8.343, 6.701], [2.244, 10.282, 3.076], [7.724, 4.475, 5.596], [4.015, 5.653, 0.782], [1.732, 9.921, 7.787], [2.185, 0.916, 5.335], [7.872, 2.304, 10.411], [0.684, 1.503, 7.882], [8.283, 9.779, 4.274], [5.345, 5.961, 6.1], [3.806, 9.979, 0.454], [7.871, 1.701, 4.272], [9.226, 0.322, 9.005], [9.385, 4.516, 8.691], [5.705, 3.754, 2.026], [10.305, 7.979, 2.01], [1.463, 6.387, 7.141], [2.553, 3.534, 0.396], [10.389, 2.45, 10.456], [3.138, 2.827, 6.829], [4.659, 8.336, 7.604], [8.53, 4.276, 2.938], [6.215, 2.753, 7.789], [0.204, 8.135, 4.647], [7.167, 4.862, 10.918], [11.048, 2.339, 4.394], [2.94, 5.428, 4.117], [10.645, 6.919, 9.348], [8.487, 10.301, 1.276], [4.48, 0.814, 2.76], [5.358, 0.415, 5.436], [0.266, 5.424, 3.337], [4.523, 4.781, 9.065], [9.704, 5.501, 0.633], [10.706, 10.759, 3.201], [5.491, 3.04, 5.188], [5.228, 8.873, 4.63], [2.681, 2.82, 3.091], [7.623, 7.278, 1.687], [9.334, 1.719, 1.832], [3.686, 7.956, 2.673], [0.12, 10.364, 10.289], [5.589, 7.625, 10.94], [9.899, 9.472, 7.329], [1.359, 4.324, 9.065], [9.533, 6.644, 6.826], [2.772, 7.832, 5.423], [1.35, 1.136, 1.094], [6.649, 10.174, 10.021], [11.058, 4.414, 6.16]], "Sn": [[11.035, 10.708, 8.301], [0.646, 9.044, 2.945], [7.164, 8.917, 0.46], [2.791, 5.171, 10.212], [10.94, 5.51, 7.936], [5.632, 9.751, 6.507], [6.943, 1.609, 6.163], [8.743, 0.264, 3.097], [1.886, 10.591, 0.143], [4.241, 9.908, 2.778], [4.25, 6.921, 4.502], [7.557, 6.276, 6.441]]}}, "run_times": ["melt and quench on the learned potential PET-MAD-S 1.6 (with VASP's single points, to correct its pressure), 6 runs (96 to 101 atoms): 2,353 to 6,083 s each on 16 vCPUs (AMD EPYC, Intel Xeon).", "r²SCAN+rVV10 relaxation in VASP, 6 runs (96 to 101 atoms): 545 to 4,155 s each on 16 vCPUs (AMD EPYC).", "r²SCAN response to a field in VASP, 4 runs (96 to 101 atoms): 1,360 to 4,954 s each on 16 vCPUs (AMD EPYC, Intel Xeon).", "r²SCAN+rVV10 force constants in VASP, 4 runs (96 to 101 atoms): 788 to 1,242 s each on 16 vCPUs (AMD EPYC, Intel Xeon).", "r²SCAN+rVV10 elastic constants in VASP, 6 runs (96 to 101 atoms): 815 to 2,564 s each on 16 vCPUs (AMD EPYC, Intel Xeon).", "HSE06 levels in VASP, 4 runs (96 to 101 atoms): 264 to 328 s each on 16 vCPUs (AMD EPYC).", "r²SCAN optical spectrum in VASP, 4 runs (96 to 101 atoms): 1,048 to 2,046 s each on 16 vCPUs (AMD EPYC)."]}